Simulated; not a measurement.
{"formula": "SrSnS2", "space_group": "P4/mmm", "property": "a calculation that gave no result", "of": {"calculation": "the phonons' Boltzmann equation", "settings": {"functional": "r2SCAN", "temperature": 300, "grain": 100}}, "method": {"name": "the phonons' Boltzmann equation, for the crystal as relaxed in r²SCAN+rVV10", "program": "dft"}, "caution": "The crystal's structure or ground state is in some doubt; see the notes after the results.", "structure": {"cell": {"a": 4.177, "c": 5.902}, "sites": [["Sr", "1a", 0, 0, 0], ["Sn", "1d", 0.5, 0.5, 0.5], ["S", "1b", 0, 0, 0.5], ["S", "1c", 0.5, 0.5, 0]], "relaxed_in": "r²SCAN+rVV10", "starting_structure": "a calculated one from the Open Quantum Materials Database"}, "ground_state": {"method": "r²SCAN+rVV10", "program": "dft", "energy_above_hull_meV_per_atom": 51, "magnetic_order": "none"}, "notes_on_the_results": {"notes": ["The conductivity isn't settled, since the fitted force constants miss the harmonic forces by 5.8%, where the limit is 5%. That is a failure of the fit, which can come of displacing a loosely held atom too far, and isn't a finding about the crystal.", "The remaining notes are on the crystal's structure and ground state.", "The crystal lies 51 meV per atom above another structure of this formula, one built by analogy with a form of BaSnS₂, in space group P2_1/c.", "In r²SCAN+rVV10, a gap as narrow as this crystal's is often half the real one, or less."]}, "run_times": {"this_calculation": ["Drawing of randomly displaced supercells: 1 s on 4 vCPUs (Intel Xeon).", "r²SCAN+rVV10 single point, 98 runs: from 4 s (16 atoms, 32 k-points) to 52 s (32 atoms, 3×3×3 k-mesh) on 16 vCPUs, summing to 28 min.", "r²SCAN+rVV10 single point, 2 runs (16 atoms, 3×3×3 k-mesh): 17 to 25 s each on 4 vCPUs (Intel Xeon).", "phono3py, harmonic phonons, after a fit of force constants to given forces (4 atoms, 3,757 q-points): 11 s on 16 vCPUs (AMD EPYC).", "Together these used 7.5 vCPU-hours."]}}